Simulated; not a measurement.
{"formula": "Rb3Pu2ZrSe6", "space_group": "C2/m", "property": "band gap", "method": {"name": "HSE06, without phonons or spin–orbit coupling", "program": "dft", "known_error": "We have no test on such magnets, and in our tests on four magnetic dioxides of actinides HSE06 missed the measured gap by 0.3 eV on average."}, "notes": ["The least direct gap is taken within one spin.", "HSE06's band edges were sought on its k-mesh, at points where the ground state's bands lie at or near their edges, and where its own levels pointed to a narrower gap. So a place that symmetry doesn't fix is usually taken from those bands, and is only rough.", "HSE06 with spin–orbit coupling isn't set up here for magnets.", "Spin–orbit coupling, which is left out, splits a partly filled f shell, and may change this gap markedly.", "Coordinates of k are in the reciprocal axes of the conventional cell.", "The remaining notes are on the crystal's structure and ground state.", "A partly filled 5f shell has several states in r²SCAN, and a calculation can end in one that is up to 0.1 eV per atom above the lowest, with another gap and another ranking of the magnetic orders. In our tests, r²SCAN's volumes for metals with moments on plutonium ran from 6% too small to 10% too large.", "The ground state's moments on plutonium are the spins alone, without the orbital moments that spin–orbit coupling brings. The real moments on plutonium, and their order, may be quite different, and in many such metals they vanish.", "DFT can miss strong correlation in the 5f bands of plutonium, so the real states at the Fermi level may be quite different.", "r²SCAN+rVV10 can give a metal moments that are too large, or that the real one lacks, and can choose the wrong order."], "caution": "The crystal's structure or ground state is in some doubt; see the notes after the results.", "values": {"band_gap_eV": 0.13, "gap_type": "indirect", "valence_top_at": "near k = (0.35, 0, 0.04)", "conduction_bottom_at": "zone-boundary point k = (0, 1, 0)", "least_direct_gap_eV": 0.26, "least_direct_gap_at": "zone-boundary point k = (0, 1, 0)", "band_gap_with_spin_orbit_eV": null}, "structure": {"cell": {"a": 7.24, "b": 12.697, "c": 8.25, "beta": 107.36}, "sites": [["Rb", "2a", 0, 0, 0], ["Rb", "4g", 0, 0.3282, 0], ["Pu", "4h", 0, 0.1657, 0.5], ["Zr", "2d", 0, 0.5, 0.5], ["Se", "4i", 0.2515, 0, 0.6994], ["Se", "8j", 0.2217, 0.3439, 0.6966]], "relaxed_in": "r²SCAN+rVV10", "starting_structure": "a calculated one from the Alexandria database"}, "ground_state": {"method": "r²SCAN+rVV10", "program": "dft", "energy_above_hull_meV_per_atom": 12, "band_gap_eV": 0.0, "band_gap_with_spin_orbit_eV": 0.0, "magnetic_order": "ferromagnetic", "kind_of_order_is_decided_in_this_method": false}, "notes_on_the_results": {"notes": ["Both edges belong to the majority spin.", "The remaining notes are on the crystal's structure and ground state.", "The magnetic order is undecided, since the lowest states are too close to rank with confidence."]}, "run_times": {"this_property": ["HSE06 single point with band energies, 2 runs (12 atoms, 45 k-points, spin-polarised): 24 min (bands at 5 k-points) and 24 min (bands at 12 k-points) on 16 vCPUs (Intel Xeon).", "HSE06 single point with band energies (12 atoms, 45 k-points, bands at 12 k-points, spin-polarised): 39 min on 32 vCPUs (Intel Xeon).", "PBEsol+U single point, 2 runs (12 atoms, 8 k-points, spin-polarised): 27 to 54 s each on 4 vCPUs (Intel Xeon).", "PBEsol+U search for the lowest filling of the orbitals (12 atoms, 8 k-points, spin-polarised, light settings): 8.1 min on 4 vCPUs (Intel Xeon).", "Together these used 34 vCPU-hours."]}}